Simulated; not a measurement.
{"formula": "Gd3VO7", "space_group": "C222_1", "property": "refractive index and optical absorption", "method": {"name": "r²SCAN by independent particles, moved to HSE06's gap, without excitons, local fields, phonons or spin–orbit coupling", "program": "dft", "known_error": "We have no test on magnets, and in our tests on 54 other crystals with direct gaps over 1.2 eV, it missed the refractive index measured below the gap by 3% on average."}, "notes": ["In a magnet one shift for all transitions is crude, and those within an ion's own shell, which colour many such crystals, are missing. r²SCAN misplaces the f levels of Gd, so the transitions from or to them are unreliable.", "The onsets share the error of HSE06's gap. In our tests on 25 oxides of early transition metals to which it gave 2 to 4 eV, HSE06 missed the measured gap, mostly an edge of absorption, by 0.4 eV on average, and was usually too wide.", "The remaining notes are on the crystal's structure and ground state.", "The gap in r²SCAN is typically 20 to 30% too narrow, by our tests.", "r²SCAN can choose the wrong magnetic order, or give one to a crystal that really has none."], "caution": "The crystal's structure or ground state is in some doubt; see the notes after the results.", "structure": {"cell": {"a": 7.574, "b": 10.435, "c": 7.337}, "sites": [["Gd", "4a", 0.0502, 0, 0], ["Gd", "8c", 0.2306, 0.2726, 0.7631], ["V", "4a", 0.5086, 0, 0], ["O", "4b", 0, 0.1296, 0.25], ["O", "4b", 0, 0.556, 0.25], ["O", "4b", 0, 0.8604, 0.25], ["O", "8c", 0.1612, 0.3776, 0.0475], ["O", "8c", 0.1961, 0.3777, 0.4795]], "relaxed_in": "r²SCAN", "starting_structure": "a guess, made by putting other elements into another crystal's structure, and relaxing or resizing it with learned potentials"}, "values": {"refractive_index_at_long_wavelengths": 2.26, "electronic_permittivity": 5.11, "refractive_index_at_589_nm": 2.39, "refractive_index_at_589_nm_by_polarisation": {"along a": 2.35, "along b": 2.43, "along c": 2.38}, "birefringence_at_long_wavelengths": 0.056, "birefringence_at_589_nm": 0.072, "abbe_number": 11, "onset_of_direct_absorption_at_1_per_μm_eV": 3.07, "onset_above_band_gap_eV": 0.19, "onset_of_direct_absorption_at_10_per_μm_eV": 3.35, "direct_absorption_at_589_nm_per_μm": 0, "efficiency_of_an_ideal_solar_cell_0.5_μm_thick_by_direct_absorption_percent": 3.9}, "ground_state": {"method": "r²SCAN", "program": "dft", "energy_above_hull_meV_per_atom": 75, "magnetic_order": "antiferromagnetic", "kind_of_order_is_decided_in_this_method": false}, "notes_on_the_results": {"notes": ["Every transition is moved up by 1.13 eV, which makes the least direct gap 2.97 eV, as in HSE06. The band gap in HSE06 is 2.88 eV, and without phonons nothing is absorbed between the two.", "The transition across r²SCAN's least direct gap, at Γ, is weak: its Kane energy 2|p|²/m is 0.18 eV, as a mean over polarisations (0.54 along a, 0.00 along b and 0.00 along c). No transition at that point up to 3.0 eV higher has a mean Kane energy of 1 eV.", "Some polarisation reaches 1 per μm at 2.99 eV, and at 3.16 eV all of them do, a spread of 0.17 eV. By axis, it is first reached at 2.99 eV along a, 3.11 eV along b and 3.16 eV along c.", "Up to 10 eV, the mean ε₂, smoothed, has peaks of 4.6 at 3.8 eV and 4.2 at 7.1 eV.", "Sunlight (AM1.5G) offers 2.5 mA/cm² above the band gap of 2.88 eV, of which a film 500 nm thick on a mirror, with no reflection at its front, absorbs 1.6 by direct transitions. With only the radiative loss of a perfect absorber with that gap, a film's efficiency would be 3.9%.", "The remaining notes are on the crystal's structure and ground state.", "Learned potentials relaxed some other structures of this formula and put them higher, and DFT didn't calculate them, so one may still be lower.", "The magnetic order is undecided, since the lowest states are too close to rank with confidence.", "The gap depends on the order: in r²SCAN and on the same k-points, another state, with a net moment of 7.0 μB per formula unit, has a gap that is 0.13 eV narrower."]}, "run_times": {"this_property": ["HSE06 single point with band energies (22 atoms, 36 k-points, bands at 3 k-points, spin-polarised): 1.8 min on 16 vCPUs (AMD EPYC).", "r²SCAN single point with independent-particle optics, 2 runs (22 atoms, 128 k-points, spin-polarised): 2.3 min (1 k-point for the optics, 113 empty bands) and 27 min (146 empty bands) on 16 vCPUs (AMD EPYC).", "Together these used 8.2 vCPU-hours."]}}